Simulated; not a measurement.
{"film": "amorphous In–Ga–Zn oxide (In:Ga:Zn = 2:3:1)", "defect": "an oxygen vacancy", "method": "Plane-wave PAW DFT in VASP 6.6.1, with the potentials In_d, Ga_d_GW, Zn, O and H, at 450 eV, in a periodic amorphous cell of about 72 metal atoms, made self-consistent at the one k-point (¼, ¼, ¼). Each run begins with a rough one in PBEsol, which in a charged cell gives a BRMIX warning, as it starts from neutral atoms. Every run is a single point at a structure that r²SCAN relaxed in our DFT code, in a cell that a learned potential had quenched. A defect's structure is a minimum from a search about one site. It needn't be the lowest there, nor its charge the stable one. The cell has one defect for about 100 O, and a uniform background cancels any charge. Its O are matched to the perfect film's by the least movement, which also names any vacant site, and a distance from the defect is from the nearest of that site and its H. The O K edge is the absorption of X-rays by one O's 1s electron, in the dipole approximation, as the mean of three polarisations. The cell is made self-consistent, without spin, with a whole 1s electron or half of one taken from that O and from the cell, in the meta-GGA r²SCAN or LAK. With that density held, the empty levels are found at four special k-points. A line's energy is its level, plus the cost in total energy of the whole hole in the same functional, plus one constant for each method, which puts crystalline ZnO's highest peak at 537.6 eV, the median of seven published spectra, which span 1.1 eV. Lines are Gaussians, 1 eV wide at half height, and there are no vibrations or excitations of a second electron. Everything is for 528 to 548 eV. The edge is where the cross-section first reaches 0.25 Mb, the mean energy is weighted by it, and a peak is a maximum that stands out by 3% of the highest. An initial-state shift is the depth of r²SCAN's 1s level with no hole, less the mean in the perfect cell. For that, the levels of the half of the atoms that lie furthest from the defect are aligned with the perfect cell's. The O is the hydroxyl's, or at a vacancy the one within 4 Å whose level the vacancy changes most, up or down. It's compared with the O at the same site of the perfect film. A film's spectrum would be the mean over all its O. In, Ga and Zn count as bonded to O within 2.65, 2.35 and 2.5 Å, and to H within 2.45, 2.2 and 2.25, and H to O within 1.3.", "film's_making": "The film is modelled by 8 cubic, periodic and stoichiometric cells of 174 atoms, with no surface and no hydrogen of their own. A learned potential cooled each from a melt, at 10 K/ps from 1,900 to 700 K, at no pressure. r²SCAN relaxed the cells to zero pressure, though a cube keeps a shear stress of about 1 GPa, and aged them: it put a vacancy (neutral, and +2) or a proton at each O, or a hydride beside each metal atom, relaxed, undid that and relaxed again, and kept any form that was over 0.04 eV lower with no O–O or metal–metal bond. A wider search can still find lower ones. A sputtered or ALD film isn't made so, and its structure may differ.", "known_errors": "At three sites in r²SCAN with a whole hole, a 3×3×3 mesh in place of the four k-points changed the cross-section by 1% on average, and moved the edge and peaks by at most 0.1 eV, though a faint peak can come or go. No larger cell was tried, and no second code has repeated a spectrum.", "lab_check": "Six measured peaks of crystalline β-Ga₂O₃, In₂O₃ and Mg(OH)₂ were compared with our nearest ones. On the scale that we had fixed beforehand, from the highest peaks of ZnO and MgO, r²SCAN's with a whole hole were 1.0 eV off on average, or 30% of the peaks' spacing, which misses our bar of 15%. That matched different peaks of MgO, so after seeing the spectra we set the scale here on ZnO alone. On it the miss is 0.5 eV (15%) with a whole hole in either functional, which is no fresh test. Half a hole does as well on the oxides, but gives no separate first peak in the hydroxide. The heights weren't checked, and we found no measured spectrum of a film like these or of a defect.", "series": "O K edges: oxygen vacancies in amorphous In–Ga–Zn oxide (In:Ga:Zn = 2:3:1)", "cell": {"name": "cell 1, site 82", "atoms_with_no_defect": "In24 Ga36 Zn12 O102", "side_Å": 13.03, "film's_density_g/cm³": 5.81}, "charge": "0", "metals_about_the_vacant_site_in_the_perfect_film": "In2GaZn", "atoms_within_4_Å_of_the_defect_or_described_below,_by_their_numbers_in_this_cell,_xyz_in_Å": "the vacant site: 0.00 0.00 0.00; Ga 30: 0.79 0.31 1.30; In 14: -1.66 -0.45 0.31; O 101: 1.93 -0.01 -0.20; Zn 63: 1.11 -1.70 -0.65; O 108: -1.37 -0.03 -1.79; In 23: -0.10 1.57 -1.98; O 102: -1.05 -2.56 -0.26; O 96: -1.40 2.57 -0.31; O 88: 0.98 2.03 1.93; O 123: -1.92 -0.10 2.50; O 90: 1.19 -0.88 2.79; O 89: 1.31 2.81 -1.19; O 83: 0.77 -2.50 -2.35; In 1: 0.24 3.48 0.60; O 167: -3.65 0.41 0.16; O 105: 2.02 -3.19 0.30; O 136: 0.80 0.68 -3.72; Ga 49: -2.28 -0.78 -3.16", "about_this_form": ["In r²SCAN this form's highest filled level lies 0.3 to 0.7 eV under the conduction edge. "], "O": "atom 101", "is": "the most changed O within 4 Å", "neighbours_(and_how_many_O_each_metal_has)": "Ga at 1.90 Å (3 O), Zn at 1.94 Å (4 O), In at 2.13 Å (5 O)", "from_the_defect_Å": 1.94, "in_the_perfect_film": "Ga at 1.84 Å (4 O), Zn at 2.02 Å (4 O), In at 2.04 Å (5 O)", "moved_from_there_Å": 0.69, "initial-state_shift_in_r²SCAN_eV": 0.05, "of_which_the_change_from_the_perfect_film_eV": 0.51, "absorption_in_the_perfect_film": {"cross-section_in_Mb_at_every_0.5_eV_from_528_eV": {"r²SCAN, whole hole": "0.00 0.00 0.00 0.00 0.00 0.01 0.06 0.17 0.38 0.62 0.86 0.99 0.91 0.82 0.84 0.75 0.60 0.50 0.48 0.52 0.54 0.52 0.53 0.57 0.60 0.59 0.53 0.46 0.42 0.43 0.48 0.52 0.55 0.55 0.50 0.47 0.46 0.45 0.45 0.46 0.47", "r²SCAN, half a hole": "0.00 0.00 0.00 0.00 0.01 0.04 0.11 0.22 0.35 0.53 0.71 0.87 0.89 0.96 1.07 0.96 0.73 0.59 0.58 0.63 0.65 0.65 0.66 0.68 0.68 0.67 0.62 0.53 0.48 0.51 0.57 0.61 0.63 0.59 0.57 0.57 0.55 0.51 0.53 0.55 0.53", "LAK, whole hole": "0.00 0.00 0.00 0.00 0.00 0.02 0.08 0.22 0.43 0.68 0.92 0.96 0.83 0.78 0.79 0.71 0.56 0.46 0.46 0.51 0.51 0.49 0.50 0.55 0.58 0.57 0.50 0.43 0.40 0.42 0.47 0.51 0.54 0.54 0.49 0.46 0.45 0.44 0.45 0.47 0.46"}, "peaks_in_eV_(and_Mb)": {"r²SCAN, whole hole": "533.5 (0.99), 540.1 (0.60), 544.2 (0.56)", "r²SCAN, half a hole": "535.0 (1.07), 539.5 (0.68), 543.9 (0.63)", "LAK, whole hole": "533.3 (0.98), 540.1 (0.58), 544.2 (0.54)"}, "edge_eV": {"r²SCAN, whole hole": 531.7, "r²SCAN, half a hole": 531.63, "LAK, whole hole": 531.59}, "mean_energy_eV": {"r²SCAN, whole hole": 539.01, "r²SCAN, half a hole": 539.21, "LAK, whole hole": 538.96}}, "absorption_with_the_defect": {"cross-section_in_Mb_at_every_0.5_eV_from_528_eV": {"r²SCAN, whole hole": "0.00 0.00 0.00 0.00 0.01 0.05 0.14 0.26 0.43 0.76 1.04 0.92 0.70 0.66 0.81 0.87 0.79 0.72 0.71 0.71 0.64 0.54 0.48 0.46 0.50 0.50 0.44 0.40 0.37 0.37 0.37 0.35 0.33 0.32 0.32 0.34 0.36 0.35 0.33 0.33 0.37", "r²SCAN, half a hole": "0.00 0.00 0.00 0.01 0.04 0.12 0.21 0.31 0.45 0.76 1.00 0.96 0.77 0.75 0.86 0.98 0.97 0.90 0.90 0.90 0.81 0.72 0.62 0.60 0.63 0.60 0.55 0.51 0.48 0.46 0.42 0.39 0.38 0.37 0.38 0.40 0.39 0.36 0.36 0.38 0.40", "LAK, whole hole": "0.00 0.00 0.00 0.00 0.01 0.07 0.17 0.28 0.47 0.81 1.05 0.90 0.70 0.70 0.81 0.80 0.72 0.66 0.68 0.69 0.60 0.51 0.45 0.44 0.48 0.47 0.42 0.38 0.36 0.37 0.36 0.34 0.33 0.32 0.33 0.34 0.35 0.34 0.32 0.33 0.38"}, "peaks_in_eV_(and_Mb)": {"r²SCAN, whole hole": "533.1 (1.05), 535.4 (0.87), 540.2 (0.51)", "r²SCAN, half a hole": "533.1 (1.02), 535.7 (1.00), 540.0 (0.63), 545.5 (0.40)", "LAK, whole hole": "533.0 (1.05), 535.2 (0.82), 540.2 (0.49)"}, "edge_eV": {"r²SCAN, whole hole": 531.47, "r²SCAN, half a hole": 531.19, "LAK, whole hole": 531.37}, "mean_energy_eV": {"r²SCAN, whole hole": 538.2, "r²SCAN, half a hole": 538.26, "LAK, whole hole": 538.13}}, "change_from_the_perfect_film_eV": {"edge": {"r²SCAN, whole hole": -0.23, "r²SCAN, half a hole": -0.45, "LAK, whole hole": -0.22}, "mean energy": {"r²SCAN, whole hole": -0.81, "r²SCAN, half a hole": -0.95, "LAK, whole hole": -0.83}}, "run_times": ["r²SCAN ground state, with core levels and field gradients, in VASP, 2 runs (173 to 174 atoms): 530 to 1,014 s each on 16 vCPUs (AMD EPYC, Intel Xeon).", "r²SCAN single point with a core hole, and its absorption at that density, in VASP, 2 runs (173 to 174 atoms): 3,161 to 3,230 s each on 16 vCPUs (AMD EPYC).", "r²SCAN single point with half a core hole, and its absorption at that density, in VASP, 2 runs (173 to 174 atoms): 3,122 to 3,290 s each on 16 vCPUs (AMD EPYC).", "LAK single point with a core hole, and its absorption at that density, in VASP, 2 runs (173 to 174 atoms): 1,936 to 2,045 s each on 16 vCPUs (AMD EPYC, Intel Xeon).", "LAK ground state, with core levels and field gradients, in VASP, 2 runs (173 to 174 atoms): 603 to 911 s each on 16 vCPUs (AMD EPYC)."]}